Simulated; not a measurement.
{"formula": "TiTe", "space_group": "P6_3/mmc", "property": "electron–phonon coupling and superconductivity", "method": {"name": "An attempt at harmonic phonons and their coupling to the electrons by linear response in r²SCAN, without spin–orbit coupling", "program": "dft", "known_error": "In our tests, several metals that have been made had an imaginary phonon in PBEsol, and of the 48 that didn't, three had one in r²SCAN."}, "notes": ["The run wasn't on the structure given, but on the one to which it relaxes again in r²SCAN without moments.", "The remaining notes are on the crystal's structure and ground state.", "A real form can lie above another if it is made at high pressure or temperature. DFT can also misrank two forms, as r²SCAN puts rutile above anatase, and hcp Co above bcc."], "caution": "The crystal's structure or ground state is in some doubt; see the notes after the results.", "structure": {"cell": {"a": 3.93, "c": 6.932}, "sites": [["Ti", "2a", 0, 0, 0], ["Te", "2c", "1/3", "2/3", 0.25]], "relaxed_in": "r²SCAN", "starting_structure": "a measured one from the Crystallography Open Database"}, "values": {"electron_phonon_coupling_lambda": null, "superconducting_temperature_K": null}, "ground_state": {"method": "r²SCAN", "program": "dft", "energy_above_hull_meV_per_atom": 57, "magnetic_order": "antiferromagnetic", "kind_of_order_is_decided_in_this_method": false}, "notes_on_the_results": {"notes": ["No value is given. The ground state has moments, which a run in PBEsol didn't keep, and this calculation is of the crystal without them.", "In r²SCAN it has an imaginary harmonic phonon, of 6.9i meV at q = (0.5, 0, 0) in the reciprocal axes of the cell that is given. The crystal may distort, or be held by its atoms' own motion, or the functional may be wrong. In that phonon, Ti has 81% of the atoms' mean square displacement and Te 19%. That displacement is 80% in the plane of a and b and 20% along c. Of the mean square motion between Ti and its nearest neighbours (Te), 5% is along the bonds and the rest across them. The run stops at the first phonon past about 2.5i meV, so any that it hadn't reached may be more strongly imaginary. There were 2 runs, in which the phonons' mesh, the k-points and the Fermi surface's mesh stood for supercells of the following widths. At 11, 33 and 89 Å, some phonons came out imaginary between the calculated wavevectors. At 14, 29 and 101 Å, a calculated phonon was imaginary, at 6.9i meV.", "The remaining notes are on the crystal's structure and ground state.", "Its volume ends 13% larger and its cell's c ends 8% longer than in the measured structure from which it began, which is beyond the usual error.", "Another structure of this formula, one built by analogy with a form of ZrTe, in space group Pnma, lies 15 meV per atom below the crystal.", "The magnetic order is undecided, since the states that were compared may fill their orbitals differently. Only some starts reach its moments, and DFT often gives such a metal moments that the real one lacks, so this one's may not be real.", "In its magnetic order, a distortion strains the crystal by up to 0.6%, which is averaged out in the structure that is given."]}, "run_times": {"this_property": ["r²SCAN single point (4 atoms, 144 k-points): 5 s on 4 vCPUs (AMD EPYC).", "r²SCAN relaxation (4 atoms, 600 k-points, 6 steps): 13 s on 4 vCPUs (AMD EPYC).", "r²SCAN relaxation (4 atoms, 3,240 k-points, 5 steps): 12 s on 16 vCPUs (AMD EPYC).", "r²SCAN DFPT electron–phonon coupling with its ground state, Boltzmann resistivity and Eliashberg equations, stopped early after an imaginary phonon, 2 runs (4 atoms): 5.6 min (256 k-points, 32-point q-mesh) and 15 min (486 k-points, 18-point q-mesh) on 16 vCPUs (AMD EPYC).", "Together these used 5.5 vCPU-hours."]}}